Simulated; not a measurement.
{"formula": "La4YS5", "space_group": "I4/m", "property": "relaxed structure and formation energy", "method": {"name": "r²SCAN", "program": "dft", "known_error": "On compounds other than oxides and halides in our tests, it missed measured formation enthalpies by 0.06 eV per atom and volumes by 1.6% on average. Its competing phases and elements may have used one too. Put on one zero, their energies agreed within 0.13 meV per atom in nine of ten, but about one magnetic run in fifty ended in another state."}, "notes": ["A learned potential took the relaxation's first steps, and DFT finished it. No distortion of lower symmetry was looked for, except any that an order of spins or orbitals brings, so the crystal may be unstable against one.", "The hull is built from a list of measured and predicted phases of these elements, in the same method. Most of those were relaxed by a learned potential and then loosely by DFT, which in a few left the potential's cell as it was.", "In our tests the cohesive energies of 22 transition metals missed by 0.4 eV per atom on average, and a compound carries its elements' errors in proportion.", "The states at the Fermi level are averaged over about 0.1 eV.", "A label such as S1 counts that element's sites, in the structure's order.", "The formation energy is relative to double hcp La, hcp Y (ferromagnetic in r²SCAN, unlike the real metal; the moments lower that metal by about 40 meV per Y atom) and orthorhombic S₈.", "Our list of phases has no other structure of this formula, so none was compared."], "structure": {"cell": {"a": 9.191, "c": 5.834}, "sites": [["La", "8h", 0.1974, 0.4036, 0], ["Y", "2a", 0, 0, 0], ["S", "2b", 0, 0, 0.5], ["S", "8h", 0.0985, 0.7124, 0]], "relaxed_in": "r²SCAN", "before_relaxation": {"source": "a calculated one from the Alexandria database", "space_group": "I4/m", "cell": {"a": 9.182, "c": 5.825}, "sites": [["La", "8h", 0.1984, 0.4025, 0], ["Y", "2a", 0, 0, 0], ["S", "2b", 0, 0, 0.5], ["S", "8h", 0.0983, 0.7105, 0]]}}, "values": {"formation_energy_eV_per_atom": -2.386, "energy_above_hull_meV_per_atom": 17, "cohesive_energy_eV_per_atom": 5.85, "band_gap_eV": 0.0, "states_at_fermi_level_per_eV_per_atom": 0.56, "unenhanced_sommerfeld_coefficient_mJ_per_K2_per_mol_of_atoms": 1.31, "density_g_per_cm3": 5.42, "volume_Å3_per_atom": 24.64, "magnetic_order": "none", "dimensions_of_bonding": 3, "is_polar": false, "nearest_neighbours_Å": {"Y–S": 2.79, "La–S": 2.92}, "neighbours": {"La": "6 S (5 at 2.92 and 1 at 2.98 Å) and 9 La at 4.04 to 4.17 Å [LaS₆ octahedron, angles 85 to 94°]", "Y": "6 S (4 at 2.79 and 2 at 2.92 Å) [YS₆ octahedron]", "S1": "2 Y at 2.92 Å and 4 La at 2.92 Å", "S2": "1 Y at 2.79 Å and 5 La (4 at 2.92 and 1 at 2.98 Å)"}, "lowest_mixture_of_other_formulas": [{"formula": "LaS", "space_group": "Fm-3m", "share_of_atoms": 0.6, "formation_energy_eV_per_atom": -2.435, "structure_is_from": "the Materials Project"}, {"formula": "LaYS2", "space_group": "R-3m", "share_of_atoms": 0.4, "formation_energy_eV_per_atom": -2.354, "structure_is_by_analogy": true}], "energy_above_that_mixture_meV_per_atom": 17}, "notes_on_the_results": {"notes": ["Through its 6 S, La shares edges with 9 La and 3 Y, and corners with 5 La (La–S–La 175 to 180°) and 1 Y. Through its 6 S, Y shares edges with 12 La, and corners with 4 La and 2 Y (Y–S–Y 180°).", "The relaxed crystal is itself among the listed phases, one from Alexandria.", "No lower state came from starting with parallel or opposed spins. The first, coarse run had moments, which died in the relaxation."]}, "run_times": {"relaxation_and_ground_state": ["The learned potential PET-MAD, first guess at the structure, which DFT may not use (10 atoms): 13 s on 4 vCPUs (Intel Xeon).", "r²SCAN single point, 7 runs (10 atoms): from 12 s (45 k-points, spin-polarised) to 20 s (160 k-points, spin-polarised, light settings) on 4 vCPUs (AMD EPYC), summing to 1.9 min.", "r²SCAN single point, 6 runs (spin-polarised, light settings): from 13 s (10 atoms, 160 k-points) to 31 s (20 atoms, 96 k-points) on 16 vCPUs (AMD EPYC), summing to 2.0 min.", "r²SCAN relaxation, 2 runs (10 atoms, 160 k-points, spin-polarised, 5 steps): 16 to 18 s each on 16 vCPUs (AMD EPYC).", "r²SCAN single point with band energies (10 atoms, 180 k-points, bands at 125 k-points): 15 s on 16 vCPUs (AMD EPYC).", "Together these used 53 vCPU-minutes."]}}